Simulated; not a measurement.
{"fragment": "CH3C(CH2)(CH3)NH2", "formula": "C4H10N", "face": "Mo(110)", "about": "Part of a network of reactions for the thermal atomic layer deposition of Mo on itself. The slab was cut from the crystal at rev-vdW-DF2's lattice (a = 3.149 Å), and is 6.7 Å thick, with its lowest 50% of atoms held. In rev-vdW-DF2's tests of this slab with Cl, CO and an adatom, a finer k-mesh than the energies' moved an energy of adsorption by up to 0.03 eV (1.5%), a wider cell (where the site was the same) by 0.02 eV (0.8%), and more held layers by 0.02 eV (0.9%), where the percentages are of those energies' mean size. ", "method": "Plane-wave PAW DFT. rev-vdW-DF2 made the structures and vibrations, from starts that learned potentials proposed, and r²SCAN+rVV10, optB88-vdW and RPBE are single points on those structures. optB88-vdW is close kin to rev-vdW-DF2, so their agreement shows little, and RPBE has no dispersion, so it binds large fragments too weakly. A star marks what is adsorbed. Each fragment is alone in its cell on a clean face, where a film that grows is crowded and rough. Energies are electronic, with no zero-point energy unless they say so. The slab is Mo64, with its lowest 32 atoms held, in a cell of 1.12 nm² by 25 Å, with a dipole correction. Its k-mesh is 2×2 shifted for structures and 3×3 for energies, which are extrapolated from a Gaussian smearing of 0.2 eV. Each energy had a search for lower electronic states. rev-vdW-DF2's also tested for a magnet, and the other methods have spin only where it found one. Free molecules and solids were relaxed in rev-vdW-DF2 too, in cells and meshes of their own, and each method has one cutoff for them and the slab. Atoms count as bonded within 1.22 times the sum of their covalent radii plus 0.1 Å, and hollows of different stacking aren't told apart. Wavenumbers are with the slab held still, so by the reduced mass the stretch of a bond to one of its atoms is too low, by up to about half where that atom is much the lighter.", "search": "The learned potential PET-MAD relaxed 112 starts, which were made by docking it at random sites. It then tried 96 changes to the lowest. Another learned potential relaxed 144 more starts. DFT relaxed 5 of the proposed structures.", "known_errors": ["Against 9 binding energies of H, O and small molecules on Ru, Rh and Ir, derived from measurements, the mean absolute error was 0.33 eV (29% of the mean size) in rev-vdW-DF2, 0.49 (43%) in r²SCAN+rVV10, 0.33 (29%) in optB88-vdW and 0.29 (25%) in RPBE. In rev-vdW-DF2, all of them were too strong. RPBE's error is mostly that of NH₃ and two alkanes, which it binds too weakly or not at all. In rev-vdW-DF2, 7 differences between them of over 0.2 eV (0.61 on average) were 25% off, and 100% had the right sign. So rev-vdW-DF2 missed our pass mark (0.2 eV and 25%, with differences under 50% off and 85% right in sign). Trends between faces are barely tested. No measured case had a halogen, a precursor or a large ligand, or was on Mo or a compound.", "A random 75 early fragments were searched again, about three times as hard and from another seed. In rev-vdW-DF2 that found a state over 0.1 eV lower (3% of a mean formation energy) in 6 of them, by at most 0.8 eV. The larger ones among them had had about 50 to 65 starts on PET-MAD, where later ones have 112."], "first_starts_that_became_something_else_on_PET-MAD": {"CH3C(CH2)CH3* + NH2*": 6, "CH3CH2C(CH3)NH2*": 1}, "formation_energy_eV": {"reaction": "4 CH4(g) + NH3(g) → CH3C(CH2)(CH3)NH2* + 4.5 H2(g)", "rev-vdW-DF2": 1.4, "r²SCAN+rVV10": 1.61, "optB88-vdW": 1.4, "RPBE": 3.3, "range": "1.90 eV, 99% of their mean size (0.21 eV without RPBE)", "signs": "agree"}, "in_rev-vdW-DF2": {"bonded": "C to 2 Mo; H to 1 Mo; N to 1 Mo", "bonds_to_the_slab_Å": {"C1–Mo(s)": [2.29, 2.45], "H2–Mo(s)": [2.06], "N13–Mo(s)": [2.27]}, "own_bonds_Å": {"C1–H2": 1.15, "C1–C4": 1.55, "C4–C5": 1.53, "C4–C9": 1.53, "C4–N13": 1.51}, "bader_charge_e": -0.44, "bader_charges_e": {"C1": -0.39, "C4": 0.32, "C5": 0.01, "C9": 0.01, "N13": -1.03}, "work_function_eV": {"clean": 4.84, "with_it": 3.9}, "d_band_centre_of_the_bonded_atoms_when_clean_eV": -0.21, "largest_move_of_a_slab_atom_Å": 0.11, "wavenumbers_cm-1": "59 76 98 165 213 230 247 308 360 373 397 490 513 537 572 741 876 901 918 978 1007 1036 1053 1142 1193 1215 1274 1344 1365 1374 1423 1429 1445 1450 1557 2470 2890 2904 2926 2974 2991 3010 3016 3298 3371", "poses_and_their_eV_above_it_on_the_structures_mesh": [["C to 2 Mo; H to 1 Mo; N to 1 Mo", 0.0], ["C to 3 Mo; H to 1 Mo (×2); N to 1 Mo", 0.06]], "structure_Å": "C1 0.00 0.00 2.03; H2 -1.13 -0.18 2.08; H3 0.37 -0.94 2.48; C4 0.30 1.14 3.02; C5 -0.68 1.09 4.21; H6 -1.72 1.20 3.86; H7 -0.59 0.12 4.73; H8 -0.47 1.89 4.94; C9 1.74 1.04 3.53; H10 2.45 1.14 2.70; H11 1.95 1.83 4.27; H12 1.91 0.07 4.01; N13 0.14 2.48 2.34; H14 0.78 3.16 2.76; H15 -0.80 2.84 2.50; Mo(s) -1.47 -0.01 0.06; Mo(s) 1.22 -0.09 0.09; Mo(s) 0.37 2.55 0.08"}, "run_times": ["a search for a fragment's poses with the learned potential PET-MAD (79 atoms): 460 s on 16 vCPUs (AMD EPYC).", "relaxations with a learned potential, and not DFT (79 atoms): 10 s on one shared H100.", "rev-vdW-DF2 relaxation of a slab, 6 runs (64 to 79 atoms): 29 to 339 s each on 16 vCPUs (AMD EPYC).", "rev-vdW-DF2 single point on a slab, with a search for lower electronic states, 3 runs (64 to 79 atoms): 20 to 371 s each on 16 vCPUs (AMD EPYC).", "r²SCAN+rVV10 single point on a slab, with a search for lower electronic states, 2 runs (64 to 79 atoms): 166 to 218 s each on 16 vCPUs (AMD EPYC).", "optB88-vdW single point on a slab, with a search for lower electronic states, 2 runs (64 to 79 atoms): 41 to 91 s each on 16 vCPUs (AMD EPYC).", "RPBE single point on a slab, with a search for lower electronic states, 2 runs (64 to 79 atoms): 45 to 73 s each on 16 vCPUs (AMD EPYC).", "rev-vdW-DF2 force constants of an adsorbate by finite differences in the DFT code, 3 runs (79 atoms): 593 to 723 s each on 16 vCPUs (AMD EPYC)."]}